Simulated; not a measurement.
{"formula": "Y2MgSe4", "space_group": "I-42d", "property": "effective masses", "method": {"name": "r²SCAN without spin–orbit coupling or phonons, as the bare bands' conductivity masses, averaged over each edge's carriers at 300 K", "program": "The DFT code and BoltzTraP2 26.3.1", "known_error": "In our tests against HSE06 with spin–orbit coupling, r²SCAN's mean masses were 8% off for the electrons of 12 semiconductors and 13% off for the holes of nine, which were mostly too light."}, "notes": ["A carrier's mass is the harmonic mean over directions.", "The distance to the next band is the least at one k-point, among the states within 0.1 eV of the edge.", "The remaining notes are on the crystal's structure and ground state.", "The gap in r²SCAN is typically 20 to 30% too narrow, by our tests."], "caution": "The crystal's structure or ground state is in some doubt; see the notes after the results.", "structure": {"cell": {"a": 9.583, "c": 8.411}, "sites": [["Y", "8d", 0.2702, 0.25, 0.125], ["Mg", "4a", 0, 0, 0], ["Se", "16e", 0.0481, 0.2496, 0.36]], "relaxed_in": "r²SCAN", "starting_structure": "a calculated one from the Materials Project"}, "values": {"electron_mass_mₑ": 0.88, "electron_masses_by_direction_mₑ": {"in the ab plane": 2.4, "along c": 0.39}, "electron_density_of_states_mass_mₑ": 1.9, "effective_density_of_conduction_states_at_300_K_per_cm3": 6.5e+19, "conduction_bottom_at": "Γ", "distance_to_the_next_conduction_band_eV": 0.15, "hole_mass_mₑ": 0.75, "hole_masses_by_direction_mₑ": {"in the ab plane": 0.96, "along c": 0.52}, "hole_density_of_states_mass_mₑ": 0.72, "effective_density_of_valence_states_at_300_K_per_cm3": 1.5e+19, "valence_top_at": "Γ", "distance_to_the_next_valence_band_eV": 0.25}, "ground_state": {"method": "r²SCAN", "program": "dft", "energy_above_hull_meV_per_atom": 47, "magnetic_order": "none"}, "notes_on_the_results": {"notes": ["The remaining notes are on the crystal's structure and ground state.", "The crystal's relaxation moved far from the starting structure.", "Another structure of this formula, one from the Materials Project in space group Fd-3m, lies 45 meV per atom below the crystal."]}, "run_times": {"this_property": ["r²SCAN single point with band energies (14 atoms, 3×3×3 k-mesh, bands at 23 k-points): 17 s on 4 vCPUs (Intel Xeon).", "r²SCAN single point with band energies, 5 runs (14 atoms, 3×3×3 k-mesh): from 23 s (bands at 179 k-points) to 55 s (bands at 320 k-points) on 16 vCPUs (Intel Xeon), summing to 3.3 min.", "BoltzTraP2, band interpolation and Boltzmann transport (14 atoms, 7 bands, 416 irreducible k-points): 6 s on 4 vCPUs (AMD EPYC).", "Together these used 54 vCPU-minutes."]}}